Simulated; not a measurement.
{"formula": "Fe2ZrAl", "space_group": "Fm-3m", "property": "optical response and colour of a metal", "method": {"name": "r²SCAN", "program": "dft", "known_error": "In our tests on 21 metals, its reflectance near 633 nm missed the measured one by 4 percentage points in the median, but by 19 to 28 in copper, TiN and AuAl₂, and in an earlier test by 38 in VN."}, "notes": ["The spectrum is that of independent particles, without local fields or spin–orbit coupling. The free electrons' damping isn't calculated, but taken as 0.1 eV. The transitions between bands are smeared by 0.1 eV, and their lifetimes, which would smooth peaks and dips, are left out.", "A reflectance is a flat surface's at normal incidence, and the colour is that of its mirror reflection in daylight. They and ε are means over polarisations. The film is free-standing and has that mean ε, and the sunlight is AM1.5G. The sphere is far smaller than the wavelength, and a value for a range is a mean over photon energy. The dip is the lowest clear local minimum from 390 to 750 nm, and its place is only rough.", "These are the figures of the magnetic order that is given, and can change much with that order. The plasma energy and colour can be far off if the moments are false. Its magnetic order, with its orbitals, has less symmetry than the structure, and so adds to any difference between polarisations. Domains, or warmth, would average that part out.", "The lowest plasmon is taken as the first energy at which ε₁ rises through zero with an ε₂ under 2, or under 5 if that zero is sharp. The strongest peak of energy loss can lie far higher. Over 8 eV ε₁ often grazes zero, so the plasmon can be many eV wide, and another zero could have counted. Its energy hasn't been tested against measurement.", "The remaining notes are on the crystal's structure and ground state.", "r²SCAN puts the magnetic metals Cr, Fe and Co too low in energy beside many of their compounds, so one that has been made can seem unstable, most of all where that element is among its competing phases.", "r²SCAN can give a metal moments that are too large, or that the real one lacks, and can choose the wrong order."], "caution": "The crystal's structure or ground state is in some doubt; see the notes after the results.", "structure": {"cell": {"a": 6.183}, "sites": [["Fe", "8c", 0.25, 0.25, 0.25], ["Zr", "4a", 0, 0, 0], ["Al", "4b", 0.5, 0.5, 0.5]], "relaxed_in": "r²SCAN", "starting_structure": "a calculated one from the Open Quantum Materials Database"}, "values": {"unscreened_plasma_energy_of_free_electrons_eV": 2.99, "polarisation_of_plasmon_and_onset": "in the direction in which the crystal conducts best", "lowest_plasmon_eV": 16.72, "interband_onset_eV": null, "reflectance_percent": {"450 nm": 50, "550 nm": 42, "633 nm": 51, "650 nm": 51}, "permittivity_at_633_nm": {"ε1": 3.2, "ε2": 16}, "dip_in_reflectance": {"wavelength_nm": 550, "reflectance_percent": 42}, "interband_ε2": {"0.5 eV": 65, "0.75 eV": 42, "1 eV": 38, "1.25 eV": 33, "1.5 eV": 21, "2 eV": 15, "3 eV": 17, "5 eV": 9.2}, "colour_CIELAB": {"L*": 73, "a*": 6, "b*": -5, "C*": 7}, "sunlight_absorbed_by_an_opaque_piece_percent": 45, "daylight_through_a_10_nm_film_percent": 29, "width_of_hyperbolic_range_eV": null, "absorption_of_a_small_sphere_in_water_um2_per_um3": {"400 to 700 nm": 13, "700 to 1350 nm": 5.1}, "mean_interband_ε2_from_800_to_2500_nm": 37}, "ground_state": {"method": "r²SCAN", "program": "dft", "energy_above_hull_meV_per_atom": 170, "magnetic_order": "antiferromagnetic"}, "notes_on_the_results": {"notes": ["The free electrons' plasma energy is 2.99 eV (3.4 along a, 3.4 along b and 2.0 along c). The plasmon is given for light polarised in the direction in which the crystal conducts best. That polarisation's ε₁ first rises through zero at 2.14 eV, but with an ε₂ of 11 that is too damped to count as a plasmon. The lowest zero that is sharp, or has little loss, is the plasmon at 16.72 eV.", "Up to 8 eV, the mean ε₂ of the transitions between bands has a local peak of 21 at 2.6 eV. For light polarised in the direction in which the crystal conducts best, the ε₂ of the transitions between bands is already over 1 at 0.3 eV, the lowest energy that is looked at, so no onset is given. A clear window, in which it stays under 1 just above the plasmon, is looked for only where the plasmon lies under 5 eV.", "At 633 nm, by axis, ε is −2.6 + 15i along a, −2.6 + 15i along b and 15 + 18i along c. Depending on the polarisation, the reflectance runs from 47 to 52%, a contrast of 5 points.", "Between 0.5 and 5 eV, a small sphere of it in water absorbs with its most prominent peak at 2.13 eV, where its cross-section for each volume is 15 μm² per μm³ and ε is −0.37 + 11i for the polarisation that absorbs most. By 5 eV that cross-section has risen further, to 57. The sphere's plasmon needs ε₁ near −3.5 and a small ε₂.", "From 0.3 eV, the lowest energy that is looked at, to 2.14 eV, ε₁ is negative for one polarisation and positive for another, and that is the widest of several such stretches. But to count as hyperbolic it has to be larger in size than ε₂ in both, and no such range is 0.05 eV wide. Within that stretch it comes nearest at 1.53 eV, where ε is −9.3 + 22i along a and 7.3 + 17i along c.", "The order of its spins splits polarisations that the structure makes alike, so its contrast between polarisations and any hyperbolic range may owe something to that order, and aren't given as values.", "The remaining notes are on the crystal's structure and ground state.", "In its magnetic order, a distortion strains the crystal by up to 1.7%, which is averaged out in the structure that is given."]}, "run_times": {"this_property": ["r²SCAN single point with independent-particle optics (8 atoms, 2,048 k-points, 115 bands, k·p interpolation between the k-points, spin-polarised): 3.0 min on 16 vCPUs (Intel Xeon)."]}}